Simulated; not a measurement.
{"material": "amorphous Hf₆₇Ti₂₅Ta₈ oxide", "nominal_atomic_percent": {"Hf": 22.04, "O": 67.11, "Ta": 2.63, "Ti": 8.22}, "how_its_cells_were_made": "The learned potential PET-MAD-S 1.6 cooled 6 melts of about 99 atoms (starting temperature 3900 to 4400 K) at 86 to 96 K/ps, with its pressure corrected to DFT's, to 45% of their starting temperature, and then to 300 K in a few ps. VASP, in r²SCAN+rVV10 without spin, then relaxed each glass's atoms and volume at 0 K. Springs kept the hot anions from pairing. So fast a quench leaves more disorder than a real glass has, and the composition may really crystallise or unmix.", "cell": "Number 4 of 6. One cell's values scatter about the glass's.", "atoms_in_the_cell": {"Hf": 22, "O": 67, "Ta": 2, "Ti": 9}, "structure": {"method": "A learned potential's quench, last relaxed in r²SCAN+rVV10 by our DFT code.", "cubic_cell_side_angstrom": 10.696, "positions_angstrom": {"Hf": [[1.54, 3.6, 8.7], [10.41, 4.62, 0.45], [4.64, 2.34, 5.81], [4.24, 5.21, 8.04], [7.87, 1.95, 9.27], [8.04, 1.16, 5.46], [4.63, 1.94, 9.88], [7.69, 4.28, 6.4], [7.08, 4.9, 10.21], [1.21, 0.61, 6.43], [8.2, 5.64, 2.76], [2.31, 8.37, 6.89], [4.96, 10.3, 7.48], [6.4, 9.74, 10.26], [2.21, 6.77, 10.69], [10.16, 3.27, 4.32], [1.34, 1.3, 0.82], [2.29, 5.29, 5.38], [2.6, 1.19, 3.7], [5.5, 8.99, 4.54], [5.69, 0.88, 2.58], [7.2, 7.35, 7.29]], "O": [[10.48, 4.82, 9.08], [5.96, 8.06, 0.57], [9.73, 9.46, 3.96], [0.22, 6.76, 0.26], [3.7, 4.01, 6.28], [1.59, 5.01, 1.19], [6.27, 8.85, 8.25], [7.04, 7.33, 2.92], [8.88, 5.93, 6.78], [6.93, 10.04, 3.24], [6.27, 3.03, 10.13], [0.52, 9.73, 7.7], [9.61, 3.89, 2.32], [1.5, 9.44, 5.24], [0.83, 7.07, 5.96], [4.41, 9.77, 9.52], [8.26, 4.65, 4.43], [1.12, 1.97, 7.78], [9.52, 7.09, 3.38], [7.97, 0.84, 7.48], [3.59, 3.44, 8.91], [6.23, 0.7, 9.13], [7.88, 6.61, 9.22], [8.57, 9.22, 9.58], [2.5, 5.57, 9.18], [6.04, 0.1, 5.65], [0.82, 2.96, 10.51], [6.65, 7.77, 5.46], [6.45, 5.28, 1.56], [9.19, 2.87, 6.04], [4.44, 7.87, 3.1], [8.72, 5.84, 0.67], [2.9, 8.63, 0.72], [2.26, 8.08, 8.97], [8.86, 1.73, 3.67], [2.83, 10.27, 7.73], [1.99, 2.6, 2.33], [3.45, 4.83, 3.72], [5.41, 5.67, 9.54], [5.21, 0.4, 0.79], [1.14, 4.67, 6.98], [8.73, 3.22, 0.12], [0.77, 10.13, 10.58], [10.32, 7.42, 8.61], [7.85, 0.59, 0.51], [1.59, 7.85, 3.12], [9.85, 0.31, 6.06], [7.83, 3.76, 8.36], [6.86, 2.44, 2.25], [6.62, 2.7, 5.64], [6.13, 5.5, 6.97], [9.62, 0.78, 9.33], [9.05, 8.77, 1.19], [8.67, 8.66, 6.87], [0.73, 4.76, 4.32], [4.44, 2.13, 3.7], [10.12, 1.03, 1.44], [4.17, 8.94, 6.1], [1.89, 10.61, 2.32], [3.11, 1.02, 5.64], [4.16, 3.07, 0.96], [3.82, 6.01, 1.19], [4.1, 10.31, 3.39], [3.28, 6.56, 6.75], [0.9, 1.81, 4.69], [2.78, 1.0, 10.18], [4.67, 1.61, 7.65]], "Ta": [[3.17, 4.26, 1.96], [9.38, 10.11, 7.76]], "Ti": [[8.48, 8.67, 2.92], [5.46, 6.89, 1.77], [9.62, 10.41, 0.2], [10.5, 5.98, 7.55], [2.91, 8.98, 2.49], [8.54, 2.18, 1.76], [9.27, 7.42, 10.15], [2.58, 9.82, 9.62], [0.31, 8.18, 4.38]]}}, "density": {"method": "The volume that VASP's r²SCAN+rVV10 gave after the learned potential's quench.", "known_error": "It was 4% from the measured density (root mean square) in 45 oxide glasses and dense films.", "g_per_cm3": 7.86}, "thermal_conductivity": {"method": "Calculated by the harmonic theory of Allen and Feldman, in r²SCAN+rVV10 without spin, by our plane-wave PAW DFT code. That relaxed the cell's atoms again at its volume, to 0.003 eV/Å, and found its force constants by perturbation theory, at 500 eV and Γ. They were interpolated to 4×4×4 wavevectors, with the long-ranged forces of the Born charges. A mode's diffusivity sums its couplings to the others by the heat flux, and we gave that sum's delta function a Gaussian's standard deviation of 1.1 meV, which is four spacings of the lower half of the modes. The modes have Bose–Einstein statistics, and the structure is frozen at every temperature. Anharmonicity, the long free paths of sound waves, any electrons' heat and a film's interfaces are left out.", "known_error": "It usually reads low, and it failed its check on films. For about 55 bulk oxide glasses at room temperature, it gave a median 0.8 of the measured value, and 0.65 to 1.1 for eight in ten. About a quarter of those were measured as diffusivities, which we multiplied by our own heat capacities. For 19 oxide and nitride films the median was 0.8 too, but that range was 0.5 to 1.6, and it predicted the changes between one laboratory's films no better than assuming none. In–Zn and In–Ga–Zn oxides read 0.45 to 0.75, and no oxide of Hf or Zr could be checked. Other temperatures are nearly unchecked, and the cold values can be much lower still, as Si₃N₄'s was at 100 K.", "at_300_k_w_per_m_k": 0.822, "along_x_y_and_z_at_300_k_w_per_m_k": [0.856, 0.788, 0.822], "by_temperature_w_per_m_k": {"100 K": 0.371, "150 K": 0.53, "200 K": 0.657, "250 K": 0.752, "300 K": 0.822, "400 K": 0.912, "500 K": 0.962, "600 K": 0.993}}, "dielectric_response": {"method": "Perturbation theory in r²SCAN+rVV10 by our DFT code, on a shifted 2×2×2 mesh, with the ions' part from the harmonic modes at Γ. One soft mode can dominate that part in a cell.", "known_error": "These weren't themselves checked against measurements. In 356 oxide cells both constants were a median 2% above those of a method in VASP, whose static constant erred by about 25% against measured oxides. That one was 1.6 to 1.8 times too high for five of nine films with much La or Zr, and only 0.4 to 0.6 of the four highest measured constants, those of Nb₂O₅, SrTa₂O₆, LaLuO₃ and a bismuth borate.", "electronic_dielectric_constant": 4.64, "static_dielectric_constant": 20.5, "mean_born_charges_e": {"Hf": 5.17, "O": -2.53, "Ta": 5.67, "Ti": 4.91}}, "run_times": ["r²SCAN+rVV10 relaxation, perturbation theory with a field and Allen–Feldman sums in our DFT code (100 atoms): 885 s on 16 vCPUs (AMD EPYC)."]}